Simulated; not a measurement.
{"formula": "Li2CdP4O12", "space_group": "Pnma", "property": "spin–orbit splittings at the band edges", "method": {"name": "r²SCAN with spin–orbit coupling", "program": "dft", "known_error": "In our tests on 11 semiconductors with no atom heavier than tellurium, r²SCAN's split-off energies were typically 5% under the measured ones (in Carrier and Wei, arXiv:cond-mat/0403409), while its gaps are usually too narrow, and its spin splittings have had only one test against measurement (Sakano et al., arXiv:1205.3005)."}, "notes": ["The bands, and so the gap, were made self-consistent with spin–orbit coupling, with no atom moved.", "The crystal has an inversion, which with time reversal keeps every level twofold, so no band's spins are split.", "The remaining notes are on the crystal's structure and ground state.", "The gap in r²SCAN is typically 20 to 30% too narrow, by our tests."], "structure": {"cell": {"a": 9.513, "b": 9.435, "c": 10.126}, "sites": [["Li", "8d", 0.0026, 0.1063, 0.1722], ["Cd", "4c", 0.0126, 0.25, 0.8083], ["P", "4c", 0.2304, 0.25, 0.5143], ["P", "4c", 0.3063, 0.25, 0.1013], ["P", "8d", 0.2057, 0.5318, 0.3876], ["O", "4c", 0.1644, 0.25, 0.6459], ["O", "4c", 0.1513, 0.25, 0.1205], ["O", "4c", 0.3876, 0.25, 0.5049], ["O", "4c", 0.401, 0.25, 0.218], ["O", "8d", 0.1153, 0.5607, 0.27], ["O", "8d", 0.1382, 0.049, 0.8787], ["O", "8d", 0.1466, 0.6182, 0.5113], ["O", "8d", 0.1669, 0.125, 0.4277]], "relaxed_in": "r²SCAN", "starting_structure": "a measured one from the Crystallography Open Database"}, "values": {"r²SCAN_gap_without_the_coupling_eV": 5.51, "r²SCAN_gap_with_the_coupling_eV": 5.51, "valence_top_at": "Γ", "conduction_bottom_at": "Γ", "valence_spin_splitting_meV": 0, "valence_spin_splitting_coefficient_α_eV_Å": 0, "conduction_spin_splitting_meV": 0, "conduction_spin_splitting_coefficient_α_eV_Å": 0}, "ground_state": {"method": "r²SCAN", "program": "dft", "energy_above_hull_meV_per_atom": 4, "magnetic_order": "none"}, "notes_on_the_results": {"notes": ["Without the coupling, neither edge is a threefold level that lies clear of the other bands, so no split-off energy is given."]}, "run_times": {"this_property": ["r²SCAN+SOC single point with band energies (76 atoms, 3×3×3 k-mesh, with a search for the band edges over many further k-points): 93 s on 16 vCPUs (AMD EPYC)."]}}